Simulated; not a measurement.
{"formula": "LiGaSi", "space_group": "F-43m", "property": "second-order optical susceptibility", "method": {"name": "r²SCAN perturbation theory to third order, for the electrons at low frequency with the ions held", "program": "The DFT code, with our own scripts for the figures over directions", "known_error": "In our tests on CdTe, ZnGeP₂, GaAs and ZnO, whose gaps in r²SCAN are under 1.5 eV, the largest entries were 1.2, 1.2, 1.35 and 3.2 times those measured with infrared light (ZnO's by Zu et al., arXiv:2304.14532), and a smaller entry was far rougher."}, "notes": ["The response has local fields but no excitons, and keeps r²SCAN's own gap, which is about 0.3 eV on its k-mesh, though a mesh can miss the band edges.", "d is half of χ⁽²⁾, in Voigt's notation with x, y and z along a, b and c. Symmetry, and Kleinman's at low frequency, gives the entries that aren't listed, and all change sign in the inverted crystal.", "A powder's d is Kurtz and Perry's root mean square over orientations, which ignores phase matching. The largest d is a size, without its sign.", "A direction in square brackets is a lattice vector's.", "The remaining notes are on the crystal's structure and ground state.", "A real form can lie above another if it is made at high pressure or temperature. DFT can also misrank two forms, as r²SCAN puts rutile above anatase, and hcp Co above bcc."], "caution": "The crystal's structure or ground state is in some doubt; see the notes after the results.", "structure": {"cell": {"a": 5.828}, "sites": [["Li", "4a", 0, 0, 0], ["Ga", "4c", 0.25, 0.25, 0.25], ["Si", "4b", 0.5, 0.5, 0.5]], "relaxed_in": "r²SCAN", "starting_structure": "a calculated one from the Materials Project"}, "values": {"powder_d_pm_per_V": 47.3, "largest_d_with_pump_and_harmonic_polarised_alike_pm_per_V": 64.6, "light_polarised_for_that_d": "along [111]", "d_pm_per_V": {"d14": 56.0}, "refractive_index": 4.167, "miller_ratio_pm_per_V": 0.011}, "ground_state": {"method": "r²SCAN", "program": "dft", "energy_above_hull_meV_per_atom": 44, "magnetic_order": "none"}, "notes_on_the_results": {"notes": ["Miller's ratio is the powder's d over the cube of the mean linear susceptibility. The run bounds its own numerical error at 0.09 pm/V in an entry of d.", "The remaining notes are on the crystal's structure and ground state.", "Another structure of this formula, one built by analogy with a form of LiGaGe, in space group P6_3mc, lies 37 meV per atom below the crystal.", "In r²SCAN, a gap as narrow as this crystal's is often half the real one, or less."]}, "run_times": {"this_property": ["r²SCAN DFPT Raman tensors and χ⁽²⁾ with their ground state (3 atoms, 6×6×6 k-mesh, 16×16×16 k-mesh for the density and further k-points of its own for the field's response): 86 s on 16 vCPUs (Intel Xeon)."]}}